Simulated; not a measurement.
{"formula": "Ba2CaSnS4", "space_group": "P2/m", "property": "surface energy and band edges", "of": {"face": "(1 1 1)", "termination": "Ba2CaSnS4, with Ba2CaSnS4 at 3.04 Å beneath it as cut"}, "method": {"name": "r²SCAN+rVV10 on a slab, with HSE06 for the band edges that are marked so", "program": "dft", "known_error": "In our tests on ten faces, ionisation energies were on average 0.4 eV off in HSE06 and 0.8 in r²SCAN, and up to 1.1 and 1.7 too low (MgO), and seven faces' affinities 0.3 and 0.4 eV off on average, and up to 0.9 and 1.2; the surface energy is untested."}, "notes": ["The cut breaks 5.4 Ba–S (3.11 to 3.16 Å), 2.7 Ca–S (2.93 Å) and 2.7 Sn–S (2.97 Å) bonds per nm², for the two new faces together.", "The slab is bare and stoichiometric. A learned potential (PET-OMat) chose its cut and starting positions, from which r²SCAN+rVV10 relaxed it, with its middle held. A reconstruction may have been missed.", "The values leave out spin–orbit coupling.", "The remaining notes are on the crystal's structure and ground state.", "The gap in r²SCAN+rVV10 is typically 20 to 30% too narrow, by our tests."], "structure": {"cell": {"a": 7.408, "b": 4.292, "c": 7.477, "beta": 109.38}, "sites": [["Ba", "1a", 0, 0, 0], ["Ba", "1f", 0, 0.5, 0.5], ["Ca", "1e", 0.5, 0.5, 0], ["Sn", "1g", 0.5, 0, 0.5], ["S", "2m", 0.2748, 0, 0.7629], ["S", "2n", 0.2722, 0.5, 0.2517]], "relaxed_in": "r²SCAN+rVV10", "starting_structure": "a calculated one from the Alexandria database", "slab": {"atoms": 48, "thickness_A": 18.2, "surface_cell": {"a": 8.56, "b": 8.62, "gamma": 90.0}}}, "values": {"surface_energy_J_per_m2": 0.4, "ionisation_energy_eV": 3.74, "electron_affinity_eV": 2.12, "ionisation_energy_hse06_eV": 3.95, "electron_affinity_hse06_eV": 1.83, "gap_at_face_eV": 1.62, "tensile_surface_stress_averaged_over_directions_N_per_m": 0.4, "outer_atoms_move_out_from_slab_middle_A": {"S": -0.06, "Ba": {"least": 0.04, "greatest": 0.18}, "Ca": -0.21, "Sn": -0.15}}, "ground_state": {"method": "r²SCAN+rVV10", "program": "dft", "energy_above_hull_meV_per_atom": 99, "magnetic_order": "none"}, "run_times": {"this_property": ["The learned potential PET-OMat, first guess at the structure, which DFT may not use (8 atoms): 12 s on 4 vCPUs (AMD EPYC).", "The learned potential PET-OMat, screening and relaxations of candidate slabs, 3 runs (at most 128 atoms): from 33 s (1 face) to 2.8 min (13 faces) on 16 vCPUs (AMD EPYC), summing to 4.1 min.", "r²SCAN+rVV10 single point, 8 runs (cell with vacuum): from 8 s (24 atoms, 15 k-points) to 37 s (48 atoms, 9 k-points) on 16 vCPUs, summing to 2.6 min.", "r²SCAN+rVV10 single point, 5 runs: from 10 s (8 atoms, 60 k-points) to 22 s (32 atoms, 4 k-points, cell with vacuum) on 4 vCPUs (AMD EPYC), summing to 83 s.", "r²SCAN+rVV10 relaxation in a fixed cell, 6 runs (cell with vacuum): from 15 s (32 atoms, 4 k-points, 4 steps) to 52 s (48 atoms, 6 k-points, 6 steps) on 16 vCPUs, summing to 3.3 min.", "r²SCAN+rVV10 single point with band energies, 3 runs (cell with vacuum): from 42 s (32 atoms, 15 k-points, bands at 26 k-points) to 1.7 min (48 atoms, 9 k-points, bands at 20 k-points) on 16 vCPUs, summing to 3.6 min.", "r²SCAN+rVV10 single point with band energies, 2 runs (8 atoms, bands at 1 k-point): 8 s (45 k-points) and 10 s (48 k-points) on 4 vCPUs (AMD EPYC).", "HSE06 single point with band energies (8 atoms, 48 k-points, bands at 6 k-points): 25 s on 16 vCPUs (Intel Xeon).", "HSE06 single point, 3 runs (cell with vacuum): from 36 s to 82 s (both of those: 32 atoms, 4 k-points) on 16 vCPUs, summing to 2.8 min.", "Together these used 4.6 vCPU-hours.", "These runs were for 3 cuts of its faces together."]}}